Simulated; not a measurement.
{"formula": "Mn3W(PO4)6", "space_group": "R3", "property": "relaxed structure and formation energy", "method": {"name": "r²SCAN+U (U = 1.7 eV on Mn and 3 eV on W)", "program": "dft", "known_error": "On oxides and halides with a U in our tests, it missed measured formation enthalpies by 0.03 eV per atom and volumes by 1% on average. Its competing phases and elements may have used any of our builds. Put on one zero, their energies agreed within 0.13 meV per atom in nine of ten, but about one magnetic run in fifty ended in another state."}, "notes": ["A learned potential took the relaxation's first steps, and DFT finished it. No distortion of lower symmetry was looked for, except any that an order of spins or orbitals brings, so the crystal may be unstable against one.", "The values with spin–orbit coupling rest on a further run, with no atom moved and the spins started along c. All the others leave it out.", "The hull is built from a list of measured and predicted phases of these elements, in the same method. Most of those were relaxed by a learned potential and then loosely by DFT, which in a few left the potential's cell as it was.", "The energies of the metals with a U, and of O₂, F₂ and Cl₂, each have a shift that is fitted to measured formation enthalpies.", "A label such as Mn1 counts that element's sites, in the structure's order.", "The formation energy is relative to Mn's fitted energy, W's fitted energy, black P (measured enthalpies usually start from red P or else from white P, which lies higher) and O₂'s fitted energy.", "Our list of phases has no other structure of this formula, so none was compared.", "The relaxed crystal is itself among the listed phases, one from the Materials Project.", "The formation energy isn't corrected for spin–orbit coupling.", "In our tests on oxides, the gap in r²SCAN with a U missed measured ones by 0.5 eV on average, and was about as often too wide as too narrow.", "r²SCAN+U can choose the wrong magnetic order, or give one to a crystal that really has none."], "values": {"formation_energy_eV_per_atom": -2.235, "energy_above_hull_meV_per_atom": 10, "band_gap_eV": 2.05, "gap_is_direct": false, "least_direct_gap_eV": 2.07, "density_g_per_cm3": 3.66, "volume_Å3_per_atom": 12.25, "magnetic_order": "ferrimagnetic", "kind_of_order_is_decided_in_this_method": true, "net_moment_μB_per_formula_unit": 3.0, "band_gap_with_spin_orbit_eV": 2.05, "dimensions_of_bonding": 3, "is_polar": true, "nearest_neighbours_Å": {"P–O": 1.51, "Mn–O": 1.87, "W–O": 1.88}, "neighbours": {"Mn1, Mn2 and Mn3": "6 O at 1.87 to 1.91 Å [MnO₆ octahedron, angles 85 to 97°]", "W": "6 O (3 at 1.88 and 3 at 1.90 Å) [WO₆ octahedron]", "P1 and P2": "4 O at 1.51 to 1.57 Å", "O1, O2, O3, O4, O7 and O8": "1 P at 1.51 to 1.53 Å and 1 Mn at 1.87 to 1.91 Å (P–O–Mn 135 to 151°)", "O5 and O6": "1 P at 1.57 Å and 1 W at 1.88 to 1.90 Å (P–O–W 145 to 158°)"}, "lowest_mixture_of_other_formulas": [{"formula": "MnP2O7", "space_group": "P-1", "share_of_atoms": 0.588, "formation_energy_eV_per_atom": -2.249, "structure_is_from": "the Materials Project"}, {"formula": "W2O3(PO4)2", "space_group": "Pnma", "share_of_atoms": 0.221, "formation_energy_eV_per_atom": -2.304, "structure_is_from": "the Materials Project"}, {"formula": "MnPO4", "space_group": "P2_1/c", "share_of_atoms": 0.176, "formation_energy_eV_per_atom": -2.34, "structure_is_by_analogy": true}, {"formula": "O2", "share_of_atoms": 0.015}], "energy_above_that_mixture_meV_per_atom": 10}, "structure": {"cell": {"a": 8.169, "c": 21.619}, "sites": [["Mn", "3a", 0, 0, 0], ["Mn", "3a", 0, 0, 0.2124], ["Mn", "3a", 0, 0, 0.5078], ["W", "3a", 0, 0, 0.7193], ["P", "9b", 0.0037, 0.291, 0.6057], ["P", "9b", 0.0099, 0.7302, 0.1107], ["O", "9b", 0.0125, 0.817, 0.0485], ["O", "9b", 0.0267, 0.1933, 0.947], ["O", "9b", 0.0845, 0.2202, 0.2617], ["O", "9b", 0.0854, 0.218, 0.556], ["O", "9b", 0.1468, 0.4766, 0.3342], ["O", "9b", 0.1527, 0.6815, 0.436], ["O", "9b", 0.1999, 0.7469, 0.8292], ["O", "9b", 0.2034, 0.7558, 0.1234]], "relaxed_in": "r²SCAN+U (U = 1.7 eV on Mn and 3 eV on W)", "before_relaxation": {"source": "a calculated one from the Alexandria database", "space_group": "R3", "cell": {"a": 8.313, "c": 21.984}, "sites": [["Mn", "3a", 0, 0, 0], ["Mn", "3a", 0, 0, 0.211], ["Mn", "3a", 0, 0, 0.507], ["W", "3a", 0, 0, 0.7172], ["P", "9b", 0.003, 0.2912, 0.6048], ["P", "9b", 0.0092, 0.7297, 0.1096], ["O", "9b", 0.0156, 0.8177, 0.0478], ["O", "9b", 0.0255, 0.1939, 0.9465], ["O", "9b", 0.082, 0.2194, 0.2612], ["O", "9b", 0.0837, 0.22, 0.5552], ["O", "9b", 0.1476, 0.4747, 0.3326], ["O", "9b", 0.1503, 0.6766, 0.4345], ["O", "9b", 0.1983, 0.7461, 0.8278], ["O", "9b", 0.1995, 0.7521, 0.1218]]}}, "notes_on_the_results": {"notes": ["Through its 6 O, each Mn shares corners with 6 P. Through its 6 O, W shares corners with 6 P. Through its 4 O, each P shares corners with 3 Mn and 1 W.", "Occupations of the d shells' natural orbitals, out of 1 for each spin, with U = 1.7 eV on Mn and 3 eV on W: Mn1, majority 0.99 × 3, 0.43 × 2 and minority 0.30 × 2, 0.14 × 2, 0.13; Mn2, majority 0.99 × 3, 0.44 × 2 and minority 0.31 × 2, 0.14, 0.12 × 2; Mn3, majority 0.99 × 3, 0.46 × 2 and minority 0.30 × 2, 0.13, 0.12 × 2; W, 0.38 × 2, 0.33 × 3 in both spins.", "The band gap is indirect, from a point near k = (0.5, −0.2, 0.1) to the zone-boundary point k = (0, 0.5, 1). Both edges of the gap belong to the majority spin. The least direct gap within one spin lies at a point near k = (0.32, −0.28, 0.48). Here k is in the reciprocal axes of the conventional cell."]}, "run_times": {"relaxation_and_ground_state": ["The learned potential PET-OMat, first guess at the structure, which DFT may not use (34 atoms): 13 s on 4 vCPUs (AMD EPYC).", "r²SCAN+U single point, 22 runs (spin-polarised): from 11 s (34 atoms, 3×3×3 k-mesh, light settings) to 3.2 min (68 atoms, 64 k-points) on 16 vCPUs (AMD EPYC), summing to 14 min.", "r²SCAN+U relaxation (34 atoms, 3×3×3 k-mesh, spin-polarised, 6 steps): 25 s on 16 vCPUs (AMD EPYC).", "r²SCAN+U single point (34 atoms, 3×3×3 k-mesh, light settings): 31 s on 4 vCPUs (AMD EPYC).", "r²SCAN+U single point with band energies, 4 runs (34 atoms, spin-polarised): from 15 s (16 k-points, bands at 12 k-points) to 53 s (128 k-points, bands at 42 k-points) on 16 vCPUs (AMD EPYC), summing to 2.8 min.", "r²SCAN+U+SOC single point with band energies (34 atoms, 16 k-points, bands at 12 k-points): 2.7 min on 16 vCPUs (AMD EPYC).", "Together these used 5.4 vCPU-hours."]}}